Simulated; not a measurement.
{"formula": "SrLa3Al2", "space_group": "Pmc2_1", "property": "electric field gradients and quadrupole couplings", "method": {"name": "r²SCAN", "program": "dft", "known_error": "In our tests on 74 crystals, 83 quadrupole couplings of various elements lay typically 10% from the measured ones, and within 25% four times in five, though small ones can be far off."}, "notes": ["The gradients are for atoms at rest. Vzz is the tensor's principal value of largest size. A coupling is the size of eQVzz/h, for the isotope's tabulated quadrupole moment Q (Stone, IAEA, INDC(NDS)-0833, 2021). A site's number counts its element's sites in the structure's order."], "caution": "Some of these results are doubtful; see the notes after them.", "structure": {"cell": {"a": 5.488, "b": 9.752, "c": 7.12}, "sites": [["Sr", "2a", 0, 0.0296, 0], ["La", "2a", 0, 0.3345, 0.2834], ["La", "2b", 0.5, 0.1715, 0.7261], ["La", "2b", 0.5, 0.4639, 0.0059], ["Al", "2a", 0, 0.341, 0.7668], ["Al", "2b", 0.5, 0.1622, 0.2454]], "relaxed_in": "r²SCAN", "starting_structure": "a guess, made by putting other elements into a known structure and scaling its cell"}, "values": {"sites": {"Sr": {"Vzz_1e21_V_per_m2": 3.31, "asymmetry": 0.27, "isotope": "87Sr", "quadrupole_coupling_size_MHz": 24.4, "highest_NQR_line_MHz": 4.04}, "La1": {"Vzz_1e21_V_per_m2": -6.44, "asymmetry": 0.52, "isotope": "139La", "quadrupole_coupling_size_MHz": 32.1, "highest_NQR_line_MHz": 6.68}, "La2": {"Vzz_1e21_V_per_m2": -6.67, "asymmetry": 0.35, "isotope": "139La", "quadrupole_coupling_size_MHz": 33.2, "highest_NQR_line_MHz": 7.03}, "La3": {"Vzz_1e21_V_per_m2": 5.57, "asymmetry": 0.61, "isotope": "139La", "quadrupole_coupling_size_MHz": 27.7, "highest_NQR_line_MHz": 5.71}, "Al1": {"Vzz_1e21_V_per_m2": 0.69, "asymmetry": 0.39, "Vzz_axis": "towards a neighbouring La", "isotope": "27Al", "quadrupole_coupling_size_MHz": 2.44, "highest_NQR_line_MHz": 0.712}, "Al2": {"Vzz_1e21_V_per_m2": 0.73, "asymmetry": 0.08, "Vzz_axis": "at 68° to its shortest bond (to La)", "isotope": "27Al", "quadrupole_coupling_size_MHz": 2.6, "highest_NQR_line_MHz": 0.78}}}, "ground_state": {"method": "r²SCAN", "program": "dft", "energy_above_hull_meV_per_atom": 63, "magnetic_order": "none"}, "notes_on_the_results": {"notes": ["By Löwdin's projections, Al1's p orbital along the axis of Vzz holds 0.79 electrons, and the two across it 0.79 each on average; Al2's p orbital along the axis of Vzz holds 0.77 electrons, and the two across it 0.81 each on average. These counts move charge from anions to cations, so they compare only between sites with like neighbours, and to about 0.03 electron. In our tests an imbalance of under 0.2 electron followed the gradient poorly.", "At Sr, La1, La2 and La3, a coarser mesh of k-points may change the gradient by up to a quarter, or by 0.04 × 10²¹ V/m² where it is small."]}, "run_times": {"this_property": ["r²SCAN single point with electric field gradients, 2 runs (12 atoms): 18 s (240 k-points) and 27 s (490 k-points) on 16 vCPUs (AMD EPYC).", "r²SCAN single point (12 atoms, 240 k-points): 22 s on 16 vCPUs (AMD EPYC).", "Together these used 18 vCPU-minutes."]}}